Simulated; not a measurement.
{"formula": "TmPt2B", "space_group": "P6_222", "property": "plasma frequency and Fermi velocity", "method": {"name": "r²SCAN", "program": "Our DFT code and BoltzTraP2 26.3.1", "known_error": "In our tests on 28 metals, its plasma frequencies missed the measured ones by 13% in the median and were mostly too high, most of all in the magnets Fe and FeSn, at 1.7 and 2.6 times the measured."}, "notes": ["BoltzTraP2 interpolated the bands from 1440 irreducible k-points. The sums over the Fermi surface are at 300 K, without spin–orbit coupling. The plasma frequency is Drude's, unscreened. All electrons are taken to have one mean free path λ, which isn't calculated. Correlations that make electrons heavier are left out.", "The remaining notes are on the crystal's structure and ground state.", "Tm is calculated as trivalent, with its 4f electrons held in the core, so their moment and levels are left out. Its PAW file is pslibrary's, regenerated with an added f projector that was set by agreement with VASP.", "The ground state's values with spin–orbit coupling are our DFT code's without it, plus the changes that VASP finds in r²SCAN, since our DFT code can't add it with our PAW files that hold 4f electrons in the core."], "values": {"plasma_frequency_eV": 1.65, "rms_fermi_velocity_1e5_m_per_s": 2.85, "resistivity_times_mean_free_path_1e-16_ohm_m2": 61.2, "lowest_plasma_frequency_eV": 1.34, "highest_plasma_frequency_eV": 2.15, "resistivity_times_mean_free_path_along_best_axis_1e-16_ohm_m2": 47.1, "resistivity_times_mean_free_path_along_worst_axis_1e-16_ohm_m2": 71.9}, "structure": {"cell": {"a": 5.264, "c": 7.933}, "sites": [["Tm", "3c", 0.5, 0, 0], ["Pt", "6i", 0.1522, 0.3044, 0], ["B", "3d", 0.5, 0, 0.5]], "relaxed_in": "r²SCAN", "starting_structure": "a calculated one from the Materials Project"}, "ground_state": {"method": "r²SCAN", "program": "our DFT code", "energy_above_hull_meV_per_atom": 0, "magnetic_order_without_4f_moments": "none"}, "notes_on_the_results": {"notes": ["The plasma frequency is 1.34 eV in the ab plane and 2.15 along c, with a root mean square of 1.65. On their own k-mesh, these sums have 0.20 states per eV and atom at the Fermi level.", "The resistivity times λ is 71.9 × 10⁻¹⁶ Ω m² in the ab plane and 47.1 along c, with a harmonic mean of 61.2."]}, "run_times": {"this_property": ["Our DFT code, r²SCAN single point with band energies (12 atoms, 320 k-points, bands at 48 k-points): 32 s on 4 vCPUs (AMD EPYC).", "Our DFT code, r²SCAN single point with band energies, 9 runs (12 atoms, 320 k-points): from 16 s (bands at 105 k-points) to 45 s (bands at 720 k-points) on 16 vCPUs (AMD EPYC), summing to 4.6 min.", "BoltzTraP2, band interpolation and Boltzmann transport, 5 runs (12 atoms, 6 bands): from 3 s (105 irreducible k-points) to 19 s (1,440 irreducible k-points) on 4 vCPUs (Intel Xeon), summing to 36 s.", "Together these used 78 vCPU-minutes."]}}